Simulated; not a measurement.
{"formula": "YZrMo4", "space_group": "F-43m", "property": "electric field gradients and quadrupole couplings", "method": {"name": "r²SCAN", "program": "dft", "known_error": "In our tests on 74 crystals, 83 quadrupole couplings of various elements lay typically 10% from the measured ones, and within 25% four times in five, though small ones can be far off."}, "notes": ["The gradients are for atoms at rest. Vzz is the tensor's principal value of largest size. A coupling is the size of eQVzz/h, for the isotope's tabulated quadrupole moment Q (Stone, IAEA, INDC(NDS)-0833, 2021)."], "values": {"sites": {"Y": {"Vzz_1e21_V_per_m2": 0.0}, "Zr": {"Vzz_1e21_V_per_m2": 0.0}, "Mo": {"Vzz_1e21_V_per_m2": -1.1, "asymmetry": 0.0, "Vzz_axis": "along ⟨111⟩", "isotope": "95Mo", "quadrupole_coupling_size_MHz": 0.583, "highest_NQR_line_MHz": 0.175}}}, "structure": {"cell": {"a": 7.69}, "sites": [["Y", "4a", 0, 0, 0], ["Zr", "4c", 0.25, 0.25, 0.25], ["Mo", "16e", 0.6251, 0.6251, 0.6251]], "relaxed_in": "r²SCAN", "starting_structure": "a calculated one from the Alexandria database"}, "ground_state": {"method": "r²SCAN", "program": "dft", "energy_above_hull_meV_per_atom": 94, "magnetic_order": "none"}, "notes_on_the_results": {"notes": ["Among the atoms of Mo, Vzz lies along 4 different directions.", "By Löwdin's projections, Mo's d orbitals hold 5.34 electrons, and dxy + dx²−y² − (dxz + dyz)/2 − dz² is +0.02, with z along the axis of Vzz. These counts move charge from anions to cations, so they compare only between sites with like neighbours, and to about 0.03 electron. A positive imbalance makes Vzz more positive, but uneven p orbitals, which aren't counted, often outweigh it."]}, "run_times": {"this_property": ["r²SCAN single point with electric field gradients, 2 runs (6 atoms): 9 s (12×12×12 k-mesh) and 15 s (15×15×15 k-mesh) on 4 vCPUs (AMD EPYC).", "r²SCAN single point (6 atoms, 9×9×9 k-mesh): 9 s on 4 vCPUs (AMD EPYC).", "Together these used 2.2 vCPU-minutes."]}}